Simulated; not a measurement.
{"step": "CHCHCO* → CCHCO* + H*", "face": "Ru(0001)", "about": "Part of a network of reactions for the thermal atomic layer deposition of Ru on itself. The slab was cut from the crystal at rev-vdW-DF2's lattice (a = 2.711, c = 4.276 Å), and is 6.4 Å thick, with its lowest 50% of atoms held. In rev-vdW-DF2's tests of this slab with Cl, CO and an adatom, a finer k-mesh than the energies' moved an energy of adsorption by up to 0.01 eV (0.5%), a wider cell (where the site was the same) by 0.01 eV (0.6%), and more held layers by 0.07 eV (3.3%), where the percentages are of those energies' mean size.", "method": "Plane-wave PAW DFT in our DFT code. rev-vdW-DF2 made the structures and vibrations, from starts that learned potentials proposed, and r²SCAN+rVV10, optB88-vdW and RPBE are single points on those structures. optB88-vdW is close kin to rev-vdW-DF2, so their agreement shows little, and RPBE has no dispersion, so it binds large fragments too weakly. A star marks what is adsorbed. Each fragment is alone in its cell on a clean face, where a film that grows is crowded and rough. Energies are electronic, with no zero-point energy unless they say so. The slab is Ru64, with its lowest 32 atoms held, in a cell of 1.02 nm² by 22.5 Å, with a dipole correction. Its k-mesh is 2×2 shifted for structures and 3×3 shifted for energies, which are extrapolated from a Gaussian smearing of 0.2 eV. Each energy had a search for lower electronic states. rev-vdW-DF2's also tested for a magnet, and the other methods have spin only where it found one. Wavenumbers are with the slab held still, so by the reduced mass the stretch of a bond to one of its atoms is too low, by up to about half where that atom is much the lighter. Reactants and products are each at their lowest found, and apart, from runs that aren't among those timed here. Atoms count as bonded within 1.22 times the sum of their covalent radii plus 0.1 Å, and hollows of different stacking aren't told apart.", "search": "The learned potential PET-MAD began 18 scans and 40 guesses with the bonds half made, and refined the lowest, which it also tried at 24 other places. Another learned potential climbed from 32 copies of the lowest tops. DFT tried 2 of the lowest paths, and a lower one may exist. Moves between sites and conformers are taken to be faster than the step. One calculator jumped between all these structures, which is the likely cause of any warning on its trajectory's energy.", "known_errors": ["Against 15 barriers of small molecules on Ru, Rh, Ir and NiAl, derived from measurements (three are those of functionals that match molecular beams, one of them RPBE), the mean absolute error was 0.41 eV (46% of the mean size) in rev-vdW-DF2, 0.50 (55%) in r²SCAN+rVV10, 0.35 (39%) in optB88-vdW and 0.16 (18%) in RPBE. On average rev-vdW-DF2 put the 7 from the gas 0.56 eV (77%) too low, the 5 splittings on the surface 0.29 eV (31%) too low and the 3 recombinations 0.28 eV (22%) too high. In rev-vdW-DF2, 29 differences between them of over 0.2 eV (0.87 on average) were 58% off, and 86% had the right sign. So rev-vdW-DF2 missed our pass mark (0.2 eV and 25%, with differences under 50% off and 85% right in sign). RPBE met it. Trends between faces are barely tested. No measured case had a halogen, a precursor or a large ligand, or was on Mo or a silicide.", "A random 162 steps were searched again on PET-MAD alone, about three times as hard and from another seed. In rev-vdW-DF2 its top was over 0.1 eV lower (about 14% of a typical barrier) in 24, and that much higher in 11. Only 10 of the lower ones were converged saddles that lead to the products, and those were at most 0.5 eV lower.", "As a test of the program alone, VASP made r²SCAN+rVV10 single points on the same structures for 1099 steps of smaller fragments without spin. Its barriers differed from our DFT code's by a mean 0.004 eV (0.6% of their mean size), and by at most 0.03."], "outcome": "The top is a saddle that was converged on DFT's forces, with a negative curvature along its mode. DFT relaxations from its two sides gave the structures before and after it. Those could stop at 0.05 eV/Å, so either may be a shelf and no true minimum.", "top_above_the_reactants_eV": {"rev-vdW-DF2": 0.37, "r²SCAN+rVV10": 0.37, "optB88-vdW": 0.42, "RPBE": 0.4, "range": "0.05 eV, 13% of their mean size (0.05 eV without RPBE)"}, "reaction_energy_eV": {"rev-vdW-DF2": -0.2, "r²SCAN+rVV10": -0.24, "optB88-vdW": -0.15, "RPBE": -0.16, "range": "0.09 eV, 48% of their mean size (0.09 eV without RPBE)", "signs": "agree"}, "rates": {"about": "By transition-state theory, at kT/h over the highest in free energy of the top and the two sides, with no tunnelling, diffusion or count of equivalent paths. Where two fragments meet, a constant is per site, and is to be multiplied by both coverages. The adsorbate's atoms vibrate harmonically on a rigid slab, with imaginary modes and those under 50 cm⁻¹ raised to that, which understates the entropy of what is loosely bound.", "°C": [200, 300, 400], "forward": {"rev-vdW-DF2_zero_point_change_to_the_top_eV": -0.12, "rev-vdW-DF2_prefactor_over_the_top_at_300_°C_per_s": "7.9e+12", "log10_rate_constant_per_s": {"rev-vdW-DF2": [10.2, 10.8, 11.1], "r²SCAN+rVV10": [10.2, 10.7, 11.1], "optB88-vdW": [9.7, 10.3, 10.8], "RPBE": [9.9, 10.5, 10.9], "range": [0.5, 0.5, 0.3], "range_without_RPBE": [0.5, 0.5, 0.3]}}, "backward": {"rev-vdW-DF2_zero_point_change_to_the_top_eV": -0.02, "rev-vdW-DF2_prefactor_over_the_top_at_300_°C_per_s": "1.2e+13", "log10_rate_constant_per_s": {"rev-vdW-DF2": [7.2, 8.2, 9.0], "r²SCAN+rVV10": [6.7, 7.9, 8.7], "optB88-vdW": [7.2, 8.3, 9.0], "RPBE": [7.2, 8.3, 9.0], "range": [0.5, 0.4, 0.3], "range_without_RPBE": [0.5, 0.4, 0.3]}}}, "in_rev-vdW-DF2": {"apart": {"CHCHCO*": "C to 3 Ru (×2); C to 1 Ru; O to 1 Ru", "CCHCO*": "C to 3 Ru (×2); C to 1 Ru; O to 1 Ru", "H*": "H to 3 Ru"}, "along_the_path": {"before": {"eV_against_the_top_on_the_structures_mesh": -0.39, "parting_C1–H2_Å": 1.13, "bonded": "C to 3 Ru (×2); C to 1 Ru; O to 1 Ru"}, "top": {"eV_against_the_top_on_the_structures_mesh": 0.0, "parting_C1–H2_Å": 1.62, "bonded": "C to 3 Ru (×2); H to 1 Ru; C to 1 Ru; O to 1 Ru"}, "after": {"eV_against_the_top_on_the_structures_mesh": -0.57, "parting_C1–H2_Å": 3.2, "bonded": "C to 3 Ru (×2); H to 3 Ru; C to 1 Ru; O to 1 Ru"}}, "at_the_top": {"bonds_to_the_slab_Å": {"C1–Ru(s)": [2.0, 2.05, 2.1], "H2–Ru(s)": [1.68], "C3–Ru(s)": [2.2], "C5–Ru(s)": [2.09, 2.25, 2.49], "O6–Ru(s)": [2.12]}, "own_bonds_Å": {"C1–C3": 1.44, "C3–H4": 1.1, "C3–C5": 1.46, "C5–O6": 1.31}, "bader_charge_e": -1.03, "bader_charges_e": {"C1": -0.43, "H2": -0.05, "C3": -0.07, "H4": 0.08, "C5": 0.45, "O6": -1.01}, "work_function_eV": {"clean": 5.3, "with_it": 5.2}, "d_band_centre_of_the_bonded_atoms_when_clean_eV": -1.46, "largest_move_of_a_slab_atom_Å": 0.13, "wavenumbers_cm-1": "821i 181 229 314 330 408 444 459 490 575 619 803 1037 1123 1230 1271 1787 3033", "structure_Å": "C1 0.00 0.00 1.30; H2 -0.06 1.54 1.80; C3 -0.89 -0.79 2.11; H4 -1.52 -0.38 2.91; C5 -1.09 -2.16 1.65; O6 -2.10 -2.88 2.06; Ru(s) -1.48 -0.69 -0.01; Ru(s) -0.06 1.67 0.12; Ru(s) 1.39 -0.74 0.06; Ru(s) -2.79 -3.08 0.07; Ru(s) -0.03 -3.04 0.08"}}, "run_times": ["a search for a fragment's poses with the learned potential PET-MAD (70 atoms): 287 s on 16 vCPUs (AMD EPYC).", "a search for a step's saddles with the learned potential PET-MAD (70 atoms): 605 s on 16 vCPUs (AMD EPYC).", "rev-vdW-DF2 search for a saddle and its ends in our DFT code, with the learned potential PET-MAD choosing the steps (70 atoms): 472 s on 16 vCPUs (AMD EPYC).", "rev-vdW-DF2 relaxation of a slab in our DFT code (64 atoms): 29 s on 16 vCPUs (AMD EPYC).", "rev-vdW-DF2 single point on a slab in our DFT code, with a search for lower electronic states, 3 runs (64 to 70 atoms): 16 to 310 s each on 16 vCPUs (AMD EPYC).", "r²SCAN+rVV10 single point on a slab in our DFT code, with a search for lower electronic states, 2 runs (64 to 70 atoms): 130 to 392 s each on 16 vCPUs (AMD EPYC, Intel Xeon).", "optB88-vdW single point on a slab in our DFT code, with a search for lower electronic states, 2 runs (64 to 70 atoms): 32 to 42 s each on 16 vCPUs (AMD EPYC).", "RPBE single point on a slab in our DFT code, with a search for lower electronic states, 2 runs (64 to 70 atoms): 24 to 186 s each on 16 vCPUs (AMD EPYC, Intel Xeon).", "searches for saddles and their ends with a learned potential, and not DFT (70 atoms): 19 s on one shared H100.", "rev-vdW-DF2 force constants of an adsorbate by finite differences in our DFT code (70 atoms): 798 s on 16 vCPUs (Intel Xeon)."]}